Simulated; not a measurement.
{"series": "Ions by the loss of iPr from Hf(iPr)X3, in the gas", "what_changes": "the ligand X", "about": "These values are gathered from the members' own records, and the series may have further members that aren't given here. A pair of members is compared in the methods that have both. The methods disagree on it if two put it in opposite orders, each by more than any stated margin, and it's otherwise too close to tell if one is within that margin. Signs are counted likewise. A percentage is null where the mean size is within the margin. Agreement between methods doesn't show that they're right.", "quantities": [{"quantity": "the threshold at 0 K of dissociative attachment, with the electron on what is lost, in eV", "methods_and_checks": ["A threshold is the least energy that an electron has to bring for the parts at rest, with no barrier or resonance calculated, and a negative one means that the step gives out energy. Single points in PySCF, in a triple-zeta basis with diffuse functions (quadruple zeta for CCSD(T)), on ωB97X-D3(BJ) structures, with a shared spin–orbit shift and, unless the value is vertical, zero-point energy. A member may never have been made. Each ion has the lowest form that any start reached. Other isomers weren't searched for, and may lie lower. Thresholds of attachment aren't checked against measurements."], "members": [{"member": "e⁻ + Hf(iPr)Cl3 → HfCl3 + iPr⁻ (X = Cl)", "ωB97M-V": 3.33, "PBE0-D3(BJ)": 3.34, "r²SCAN-D4": 3.23, "B2GP-PLYP-D3(BJ)": 3.42, "CCSD(T)": 3.27}, {"member": "e⁻ + Hf(iPr)(NMe2)3 → Hf(NMe2)3 + iPr⁻ (X = NMe2, dimethylamido)", "ωB97M-V": 3.41, "PBE0-D3(BJ)": 3.31, "r²SCAN-D4": 3.17, "B2GP-PLYP-D3(BJ)": 3.43}, {"member": "e⁻ + Hf(iPr)(OMe)3 → Hf(OMe)3 + iPr⁻ (X = OMe, methoxo)", "ωB97M-V": 3.29, "PBE0-D3(BJ)": 3.22, "r²SCAN-D4": 3.11, "B2GP-PLYP-D3(BJ)": 3.32}], "agreement": {"margin": 0.05, "all methods": {"on_each_member's_sign": {"agree": 3, "disagree": 0}, "on_each_pair's_order": {"agree": 1, "disagree": 1, "too_close_to_tell": 1}}, "PBE0-D3(BJ) against ωB97M-V": {"on_each_member's_sign": {"agree": 3, "disagree": 0}, "on_each_pair's_order": {"agree": 1, "disagree": 0, "too_close_to_tell": 2}, "mean_difference": -0.0533, "mean_absolute_difference_as_percent_of_the_mean_size": 1.8, "mean_absolute_difference_in_changes_between_members_as_percent_of_their_mean_size": 91.7}, "r²SCAN-D4 against ωB97M-V": {"on_each_member's_sign": {"agree": 3, "disagree": 0}, "on_each_pair's_order": {"agree": 1, "disagree": 1, "too_close_to_tell": 1}, "mean_difference": -0.173, "mean_absolute_difference_as_percent_of_the_mean_size": 5.2, "mean_absolute_difference_in_changes_between_members_as_percent_of_their_mean_size": 116.7}, "B2GP-PLYP-D3(BJ) against ωB97M-V": {"on_each_member's_sign": {"agree": 3, "disagree": 0}, "on_each_pair's_order": {"agree": 1, "disagree": 0, "too_close_to_tell": 2}, "mean_difference": 0.0467, "mean_absolute_difference_as_percent_of_the_mean_size": 1.4, "mean_absolute_difference_in_changes_between_members_as_percent_of_their_mean_size": 58.3}}}, {"quantity": "the threshold at 0 K of dissociative ionisation, in eV", "methods_and_checks": ["A threshold is the least energy that an electron has to bring for the parts at rest, with no barrier or resonance calculated, and a negative one means that the step gives out energy. Single points in PySCF, in a triple-zeta basis with diffuse functions (quadruple zeta for CCSD(T)), on ωB97X-D3(BJ) structures, with a shared spin–orbit shift and, unless the value is vertical, zero-point energy. A member may never have been made. Each ion has the lowest form that any start reached. Other isomers weren't searched for, and may lie lower. The check that follows covers only the members that are marked as within it. On 16 measured thresholds of dissociative ionisation (of halomethanes, three hydrides and three carbonyls), ωB97M-V is off by a mean of 0.25 eV (2.1%), which passes the limit of 3% that was set beforehand, as do its trends."], "members": [{"member": "e⁻ + Hf(iPr)Cl3 → HfCl3⁺ + iPr + 2 e⁻ (X = Cl)", "ωB97M-V": 10.82, "PBE0-D3(BJ)": 10.68, "r²SCAN-D4": 10.59, "B2GP-PLYP-D3(BJ)": 10.83, "CCSD(T)": 10.85}, {"member": "e⁻ + Hf(iPr)(NMe2)3 → Hf(NMe2)3⁺ + iPr + 2 e⁻ (X = NMe2, dimethylamido)", "ωB97M-V": 8.35, "PBE0-D3(BJ)": 8.14, "r²SCAN-D4": 8.0, "B2GP-PLYP-D3(BJ)": 8.25}, {"member": "e⁻ + Hf(iPr)(OMe)3 → Hf(OMe)3⁺ + iPr + 2 e⁻ (X = OMe, methoxo)", "ωB97M-V": 8.93, "PBE0-D3(BJ)": 8.79, "r²SCAN-D4": 8.68, "B2GP-PLYP-D3(BJ)": 8.87}], "agreement": {"margin": 0.05, "all methods": {"on_each_member's_sign": {"agree": 3, "disagree": 0}, "on_each_pair's_order": {"agree": 3, "disagree": 0}}, "PBE0-D3(BJ) against ωB97M-V": {"on_each_member's_sign": {"agree": 3, "disagree": 0}, "on_each_pair's_order": {"agree": 3, "disagree": 0}, "mean_difference": -0.163, "mean_absolute_difference_as_percent_of_the_mean_size": 1.7, "mean_absolute_difference_in_changes_between_members_as_percent_of_their_mean_size": 2.8}, "r²SCAN-D4 against ωB97M-V": {"on_each_member's_sign": {"agree": 3, "disagree": 0}, "on_each_pair's_order": {"agree": 3, "disagree": 0}, "mean_difference": -0.277, "mean_absolute_difference_as_percent_of_the_mean_size": 3.0, "mean_absolute_difference_in_changes_between_members_as_percent_of_their_mean_size": 4.9}, "B2GP-PLYP-D3(BJ) against ωB97M-V": {"on_each_member's_sign": {"agree": 3, "disagree": 0}, "on_each_pair's_order": {"agree": 3, "disagree": 0}, "mean_difference": -0.05, "mean_absolute_difference_as_percent_of_the_mean_size": 0.6, "mean_absolute_difference_in_changes_between_members_as_percent_of_their_mean_size": 4.5}}}, {"quantity": "the threshold at 0 K of dissociative attachment, with the electron on what remains, in eV", "methods_and_checks": ["A threshold is the least energy that an electron has to bring for the parts at rest, with no barrier or resonance calculated, and a negative one means that the step gives out energy. Single points in PySCF, in a triple-zeta basis with diffuse functions (quadruple zeta for CCSD(T)), on ωB97X-D3(BJ) structures, with a shared spin–orbit shift and, unless the value is vertical, zero-point energy. A member may never have been made. Each ion has the lowest form that any start reached. Other isomers weren't searched for, and may lie lower. Thresholds of attachment aren't checked against measurements."], "members": [{"member": "e⁻ + Hf(iPr)Cl3 → HfCl3⁻ + iPr (X = Cl)", "ωB97M-V": 1.7, "PBE0-D3(BJ)": 1.73, "r²SCAN-D4": 1.71, "B2GP-PLYP-D3(BJ)": 1.75, "CCSD(T)": 1.6}, {"member": "e⁻ + Hf(iPr)(NMe2)3 → Hf(NMe2)3⁻ + iPr (X = NMe2, dimethylamido)", "ωB97M-V": 3.0, "PBE0-D3(BJ)": 2.8, "r²SCAN-D4": 2.67, "B2GP-PLYP-D3(BJ)": 2.87}, {"member": "e⁻ + Hf(iPr)(OMe)3 → Hf(OMe)3⁻ + iPr (X = OMe, methoxo)", "ωB97M-V": 2.66, "PBE0-D3(BJ)": 2.53, "r²SCAN-D4": 2.46, "B2GP-PLYP-D3(BJ)": 2.61}], "agreement": {"margin": 0.05, "all methods": {"on_each_member's_sign": {"agree": 3, "disagree": 0}, "on_each_pair's_order": {"agree": 3, "disagree": 0}}, "PBE0-D3(BJ) against ωB97M-V": {"on_each_member's_sign": {"agree": 3, "disagree": 0}, "on_each_pair's_order": {"agree": 3, "disagree": 0}, "mean_difference": -0.1, "mean_absolute_difference_as_percent_of_the_mean_size": 4.9, "mean_absolute_difference_in_changes_between_members_as_percent_of_their_mean_size": 17.7}, "r²SCAN-D4 against ωB97M-V": {"on_each_member's_sign": {"agree": 3, "disagree": 0}, "on_each_pair's_order": {"agree": 3, "disagree": 0}, "mean_difference": -0.173, "mean_absolute_difference_as_percent_of_the_mean_size": 7.3, "mean_absolute_difference_in_changes_between_members_as_percent_of_their_mean_size": 26.2}, "B2GP-PLYP-D3(BJ) against ωB97M-V": {"on_each_member's_sign": {"agree": 3, "disagree": 0}, "on_each_pair's_order": {"agree": 3, "disagree": 0}, "mean_difference": -0.0433, "mean_absolute_difference_as_percent_of_the_mean_size": 3.1, "mean_absolute_difference_in_changes_between_members_as_percent_of_their_mean_size": 13.8}}}]}